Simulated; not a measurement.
{"formula": "LuIr2", "space_group": "Fd-3m", "property": "relaxed structure and ground state", "method": {"name": "revPBE", "program": "dft", "in_general": "The crystal is relaxed with density functional theory in a plane-wave PAW code, using revPBE, a GGA functional, with spin. DFT starts from a learned potential's guess (PET-MAD or PET-OMat) where that lies near the starting structure, and from the starting structure too where the guess goes far. A few collinear magnetic orders are tried wherever a moment survives, and the relaxation keeps the starting symmetry unless such an order lowers it. All this is at 0 K, for perfectly ordered crystals, without zero-point energy, spin–orbit coupling, a Hubbard U or long-range dispersion forces."}, "values": {"volume_Å3_per_atom": 17.91, "density_g_per_cm3": 17.29, "formation_energy_eV_per_atom": -0.782, "band_gap_eV": 0.0, "magnetic_order": "none"}, "structure": {"origin_choice": 2, "cell": {"a": 7.546}, "sites": [["Lu", "8a", 0.125, 0.125, 0.125], ["Ir", "16d", 0.5, 0.5, 0.5]], "relaxed_in": "revPBE", "starting_structure": "a measured one from the Crystallography Open Database", "before_relaxation": {"space_group": "Fd-3m", "origin_choice": 2, "cell": {"a": 7.453}, "sites": [["Lu", "8a", 0.125, 0.125, 0.125], ["Ir", "16d", 0.5, 0.5, 0.5]]}}, "measured": ["Measured at an unlisted temperature: a = 7.453 Å (Takano et al., Solid State Communications 61, 611, 1987; COD 1522985). The relaxed volume is 3.8% larger."], "notes_on_the_results": {"notes": ["Relaxed LuIr₂: space group Fd-3m, 6 atoms in the primitive cell, 17.91 Å³ per atom, 17.29 g/cm³", "Neighbours: Lu has 12 Ir at 3.13 Å and 4 Lu at 3.27 Å. Ir has 6 Ir at 2.67 Å and 6 Lu at 3.13 Å [icosahedron].", "Formation energy: −0.782 eV per atom, from hcp Lu (space group P6_3/mmc) and fcc Ir (space group Fm-3m).", "Magnetism: no moments. No lower state came from starting with parallel spins.", "Band gap (revPBE): none, so it is a metal. The density of states at the Fermi level, averaged over about 0.1 eV, is 0.59 per eV per atom."]}, "run_times": {"this_calculation": ["revPBE single point, 5 runs (6 atoms): from 3 s (5×5×5 k-mesh, spin-polarised) to 4 s (9×9×9 k-mesh) on 4 vCPUs (AMD EPYC), summing to 16 s.", "revPBE relaxation (6 atoms, 7×7×7 k-mesh, 5 steps): 4 s on 4 vCPUs (AMD EPYC).", "revPBE single point with band energies (6 atoms, 432 k-points, bands at 72 k-points): 5 s on 4 vCPUs (AMD EPYC).", "Together these used 1.7 vCPU-minutes."]}}